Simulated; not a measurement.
{"formula": "Ba2Mg4AgGe3", "space_group": "P-4m2", "property": "plasma frequency and Fermi velocity", "method": {"name": "r²SCAN", "program": "Our DFT code and BoltzTraP2 26.3.1", "known_error": "In our tests on 28 metals, its plasma frequencies missed the measured ones by 13% in the median and were mostly too high, most of all in the magnets Fe and FeSn, at 1.7 and 2.6 times the measured."}, "notes": ["BoltzTraP2 interpolated the bands from 216 irreducible k-points. The sums over the Fermi surface are at 300 K, without spin–orbit coupling. The plasma frequency is Drude's, unscreened. All electrons are taken to have one mean free path λ, which isn't calculated. Correlations that make electrons heavier are left out."], "values": {"plasma_frequency_eV": 3.04, "rms_fermi_velocity_1e5_m_per_s": 6.71, "resistivity_times_mean_free_path_1e-16_ohm_m2": 42.2, "lowest_plasma_frequency_eV": 1.35, "highest_plasma_frequency_eV": 3.6, "resistivity_times_mean_free_path_along_best_axis_1e-16_ohm_m2": 30.8, "resistivity_times_mean_free_path_along_worst_axis_1e-16_ohm_m2": 160}, "structure": {"cell": {"a": 4.776, "c": 11.002}, "sites": [["Ba", "2g", 0, 0.5, 0.2534], ["Mg", "1a", 0, 0, 0], ["Mg", "1b", 0.5, 0.5, 0], ["Mg", "2g", 0, 0.5, 0.6218], ["Ag", "1c", 0.5, 0.5, 0.5], ["Ge", "1d", 0, 0, 0.5], ["Ge", "2g", 0, 0.5, 0.8656]], "relaxed_in": "r²SCAN", "starting_structure": "a calculated one from the Alexandria database"}, "ground_state": {"method": "r²SCAN", "program": "our DFT code", "energy_above_hull_meV_per_atom": 50, "magnetic_order": "none"}, "repeats": [{"of": "a sum over the Fermi surface", "report": ["Fermi surface at 300 K, on the structure that our DFT code relaxed, by BoltzTraP2 on VASP's bands in r²SCAN without spin–orbit coupling.", "The plasma frequency is 3.60 eV in the ab plane and 1.36 along c, with a root mean square of 3.04. The root-mean-square velocity is 6.71 × 10⁵ m/s. On its own k-mesh and at 300 K, this sum has 0.20 states per eV and atom at the Fermi level.", "With one mean free path for all electrons, the resistivity times that path is 30.8 × 10⁻¹⁶ Ω m² in the ab plane and 159 along c, with a harmonic mean of 42.1.", "Each run chooses its own uniform k-mesh, which here has 2,250 points, so part of any difference from another run may be the mesh's."], "run_times": {"this_calculation": ["BoltzTraP2, band interpolation and Boltzmann transport, 3 runs (10 atoms, 4 bands): from 4 s (40 irreducible k-points) to 4 s (216 irreducible k-points) on 4 vCPUs (AMD EPYC), summing to 12 s."]}}], "notes_on_the_results": {"notes": ["The plasma frequency is 3.60 eV in the ab plane and 1.35 along c, with a root mean square of 3.04. On their own k-mesh, these sums have 0.20 states per eV and atom at the Fermi level.", "The resistivity times λ is 30.8 × 10⁻¹⁶ Ω m² in the ab plane and 160 along c, with a harmonic mean of 42.2."]}, "run_times": {"this_property": ["Our DFT code, r²SCAN single point with band energies (10 atoms, 192 k-points, bands at 40 k-points): 25 s on 4 vCPUs (AMD EPYC).", "Our DFT code, r²SCAN single point with band energies, 4 runs (10 atoms, 192 k-points): from 13 s (bands at 92 k-points) to 41 s (bands at 320 k-points) on 16 vCPUs (AMD EPYC), summing to 1.7 min.", "BoltzTraP2, band interpolation and Boltzmann transport, 3 runs (10 atoms, 4 bands): from 5 s (40 irreducible k-points) to 5 s (216 irreducible k-points) on 4 vCPUs (AMD EPYC), summing to 15 s.", "Together these used 30 vCPU-minutes."]}}